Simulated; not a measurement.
{"formula": "Sc2Ga3Al3", "space_group": "Pmmm", "property": "plasma frequency and Fermi velocity", "method": {"name": "r²SCAN", "program": "The DFT code and BoltzTraP2 26.3.1", "known_error": "In our tests on 28 metals, its plasma frequencies missed the measured ones by 13% in the median and were mostly too high, most of all in the magnets Fe and FeSn, at 1.7 and 2.6 times the measured."}, "notes": ["BoltzTraP2 interpolated the bands from 661 irreducible k-points. The sums over the Fermi surface are at 300 K, without spin–orbit coupling. The plasma frequency is Drude's, unscreened. All electrons are taken to have one mean free path λ, which isn't calculated. Correlations that make electrons heavier are left out."], "structure": {"cell": {"a": 4.045, "b": 4.075, "c": 8.154}, "sites": [["Sc", "2q", 0, 0, 0.2472], ["Ga", "1b", 0.5, 0, 0], ["Ga", "2t", 0.5, 0.5, 0.2557], ["Al", "1d", 0.5, 0, 0.5], ["Al", "1e", 0, 0.5, 0], ["Al", "1g", 0, 0.5, 0.5]], "relaxed_in": "r²SCAN", "starting_structure": "a calculated one from the Alexandria database"}, "values": {"plasma_frequency_eV": 5.82, "rms_fermi_velocity_1e5_m_per_s": 8.41, "resistivity_times_mean_free_path_1e-16_ohm_m2": 13.4, "lowest_plasma_frequency_eV": 5.68, "highest_plasma_frequency_eV": 5.92, "resistivity_times_mean_free_path_along_best_axis_1e-16_ohm_m2": 13.2, "resistivity_times_mean_free_path_along_worst_axis_1e-16_ohm_m2": 13.9}, "ground_state": {"method": "r²SCAN", "program": "dft", "energy_above_hull_meV_per_atom": 0, "magnetic_order": "none"}, "notes_on_the_results": {"notes": ["The plasma frequency is 5.92 eV along c, 5.86 along a and 5.68 along b, with a root mean square of 5.82. On their own k-mesh, these sums have 0.31 states per eV and atom at the Fermi level.", "The resistivity times λ is 13.2 × 10⁻¹⁶ Ω m² along c, 13.3 along a and 13.9 along b, with a harmonic mean of 13.4."]}, "run_times": {"this_property": ["r²SCAN single point with band energies (8 atoms, 320 k-points, bands at 107 k-points): 12 s on 4 vCPUs (AMD EPYC).", "r²SCAN single point with band energies, 4 runs (8 atoms, 320 k-points): from 8 s (bands at 270 k-points) to 11 s (bands at 661 k-points) on 16 vCPUs (AMD EPYC), summing to 38 s.", "BoltzTraP2, band interpolation and Boltzmann transport, 3 runs (8 atoms, 4 bands): from 11 s (661 irreducible k-points) to 15 s (270 irreducible k-points) on 4 vCPUs (Intel Xeon), summing to 39 s.", "Together these used 14 vCPU-minutes."]}}